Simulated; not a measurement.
{"formula": "Fr2PbF4", "space_group": "I4/mmm", "property": "effective masses", "method": {"name": "r²SCAN without spin–orbit coupling or phonons, as the bare bands' conductivity masses, averaged over each edge's carriers at 300 K", "program": "The DFT code and BoltzTraP2 26.3.1", "known_error": "Without spin–orbit coupling, masses in compounds of Tl, Pb, Bi, Po or At can be far off, and in our tests on two lead chalcogenides were about four times the measured ones or more."}, "notes": ["A carrier's mass is the harmonic mean over directions.", "The distance to the next band is the least at one k-point, among the states within 0.1 eV of the edge.", "Spin–orbit coupling on its heavy atoms can change the masses markedly.", "Values are capped at 50 mₑ. A heavier mass is only rough, and the interpolation's noise can make it far too light.", "Coordinates of k are in the reciprocal axes of the conventional cell.", "The remaining notes are on the crystal's structure and ground state.", "Nearly all the compounds of Fr from which the hull is built are copies of like elements' compounds, so a missing competing phase is likelier than usual.", "Without spin–orbit coupling, the gap in r²SCAN of a halide of Tl or Pb is typically about 10% too narrow.", "With spin–orbit coupling a gap in r²SCAN is usually too narrow, so it needn't be nearer the real one than the gap without."], "values": {"electron_mass_mₑ": 0.7, "electron_masses_by_direction_mₑ": {"in the ab plane": 0.54, "along c": 1.7}, "electron_density_of_states_mass_mₑ": 1.1, "effective_density_of_conduction_states_at_300_K_per_cm3": 2.8e+19, "conduction_bottom_at": "zone-boundary point k = (0, 0, 1)", "distance_to_the_next_conduction_band_eV": 0.22, "hole_mass_mₑ": 0.64, "hole_masses_by_direction_mₑ": {"in the ab plane": 0.43, "along c": "over 50"}, "hole_density_of_states_mass_mₑ": 1.7, "effective_density_of_valence_states_at_300_K_per_cm3": 5.8e+19, "valence_top_at": "zone-boundary point k = (0.5, 0.5, 0.5)", "distance_to_the_next_valence_band_eV": 2.44}, "structure": {"cell": {"a": 4.838, "c": 15.285}, "sites": [["Fr", "4e", 0, 0, 0.3526], ["Pb", "2a", 0, 0, 0], ["F", "4c", 0, 0.5, 0], ["F", "4e", 0, 0, 0.1592]], "relaxed_in": "r²SCAN", "starting_structure": "a guess, made by putting other elements into another crystal's structure, with its cell estimated from like compounds, by learned potentials and a fit to DFT's volumes"}, "ground_state": {"method": "r²SCAN", "program": "dft", "energy_above_hull_meV_per_atom": 3, "magnetic_order": "none"}, "notes_on_the_results": {"notes": ["Holes, whose edge lies at the zone-boundary point k = (0.5, 0.5, 0.5): 0.43 mₑ in the ab plane and 1900 along c, with a harmonic mean of 0.64. Their density-of-states mass, with all bands and valleys, is 1.75 mₑ. At the edge's own wavevector, the next band lies 2.55 eV lower. Among the states within 0.1 eV of the edge, that vertical distance falls to about 2.44 eV."]}, "run_times": {"this_property": ["r²SCAN single point with band energies, 3 runs (7 atoms, 75 k-points): from 18 s (bands at 38 k-points) to 37 s (bands at 112 k-points) on 4 vCPUs (Intel Xeon), summing to 79 s.", "r²SCAN single point with band energies, 3 runs (7 atoms, 75 k-points): from 10 s (bands at 213 k-points) to 17 s (bands at 320 k-points) on 16 vCPUs (Intel Xeon), summing to 43 s.", "BoltzTraP2, band interpolation and Boltzmann transport (7 atoms, 3 bands, 452 irreducible k-points): 11 s on 4 vCPUs (AMD EPYC).", "Together these used 17 vCPU-minutes."]}}